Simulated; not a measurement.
{"formula": "CaYZn2Al2", "space_group": "P-3m1", "property": "optical response and colour of a metal", "method": {"name": "r²SCAN", "program": "dft", "known_error": "In our tests on 21 metals, its reflectance near 633 nm missed the measured one by 4 percentage points in the median, but by 19 to 28 in copper, TiN and AuAl₂, and in an earlier test by 38 in VN."}, "notes": ["The spectrum is that of independent particles, without local fields or spin–orbit coupling. The free electrons' damping isn't calculated, but taken as 0.1 eV. The transitions between bands are smeared by 0.1 eV, and their lifetimes, which would smooth peaks and dips, are left out.", "A reflectance is a flat surface's at normal incidence, and the colour is that of its mirror reflection in daylight. They and ε are means over polarisations. The film is free-standing and has that mean ε, and the sunlight is AM1.5G. The sphere is far smaller than the wavelength, and a value for a range is a mean over photon energy.", "The lowest plasmon is taken as the first energy at which ε₁ rises through zero with an ε₂ under 2, or under 5 if that zero is sharp. The strongest peak of energy loss can lie far higher. Over 8 eV ε₁ often grazes zero, so the plasmon can be many eV wide, and another zero could have counted. Its energy hasn't been tested against measurement."], "values": {"unscreened_plasma_energy_of_free_electrons_eV": 4.14, "polarisation_of_plasmon_and_onset": "none, as they are those of the mean ε", "lowest_plasmon_eV": 13.15, "interband_onset_eV": null, "reflectance_percent": {"450 nm": 47, "550 nm": 48, "633 nm": 52, "650 nm": 53}, "permittivity_at_633_nm": {"ε1": -2.2, "ε2": 14}, "interband_ε2": {"0.5 eV": 27, "0.75 eV": 31, "1 eV": 36, "1.25 eV": 24, "1.5 eV": 23, "2 eV": 14, "3 eV": 12, "5 eV": 5.5}, "plasmonic_quality_−ε1/ε2_at_633_nm": 0.16, "colour_CIELAB": {"L*": 75, "a*": 4, "b*": 1, "C*": 4}, "sunlight_absorbed_by_an_opaque_piece_percent": 43, "daylight_through_a_10_nm_film_percent": 33, "width_of_hyperbolic_range_eV": 0.0, "absorption_of_a_small_sphere_in_water_um2_per_um3": {"400 to 700 nm": 20, "700 to 1350 nm": 5.8}, "mean_interband_ε2_from_800_to_2500_nm": 28}, "structure": {"cell": {"a": 4.499, "c": 7.366}, "sites": [["Ca", "1a", 0, 0, 0], ["Y", "1b", 0, 0, 0.5], ["Zn", "2d", "1/3", "2/3", 0.2823], ["Al", "2d", "1/3", "2/3", 0.7206]], "relaxed_in": "r²SCAN", "starting_structure": "a calculated one from the Alexandria database"}, "ground_state": {"method": "r²SCAN", "program": "dft", "energy_above_hull_meV_per_atom": 24, "magnetic_order": "none"}, "notes_on_the_results": {"notes": ["The free electrons' plasma energy is 4.14 eV (4.1 across c and 4.2 along c). The mean ε₁ first rises through zero at 2.35 eV, but with an ε₂ of 12 that is too damped to count as a plasmon. The lowest zero that is sharp, or has little loss, is the plasmon at 13.15 eV.", "Up to 8 eV, the mean ε₂ of the transitions between bands has local peaks of 37 at 0.9 eV and 13 at 3.9 eV. It is already over 1 at 0.3 eV, the lowest energy that is looked at, so no onset is given. A clear window, in which it stays under 1 just above the plasmon, is looked for only where the plasmon lies under 5 eV.", "The absorption of a small sphere of it in water has no strong, clear peak between 0.5 and 5 eV, but rises to 93 μm² per μm³ by 5 eV. The sphere's plasmon needs ε₁ near −3.5 and a small ε₂.", "From 0.78 eV to 1.48 eV, ε₁ is negative for one polarisation and positive for another, and that is the widest of several such stretches. But to count as hyperbolic it has to be larger in size than ε₂ in both, and no such range is 0.05 eV wide. Within that stretch it comes nearest at 0.88 eV, where ε is 5.7 + 26i across c and −14 + 61i along c."]}, "run_times": {"this_property": ["r²SCAN single point with independent-particle optics (6 atoms, 576 k-points, 75 bands, k·p interpolation between the k-points): 42 s on 4 vCPUs (AMD EPYC)."]}}